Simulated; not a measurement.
{"formula": "BPO4", "space_group": "I-4", "property": "piezoelectric response", "method": {"name": "r²SCAN, from the Berry phases and stresses of strained cells, the Born charges and the vibrations at Γ, at 0 K", "program": "dft", "known_error": "In our tests of r²SCAN on three crystals like wurtzite, d₃₃ was 2 to 20% from the measured one, and a soft crystal's coefficients, or those whose electrons' and atoms' parts largely cancel, can be much further off."}, "notes": ["The coefficients are the independent ones of one domain, in Voigt's notation, with x along a and y in the plane of a and b. e is for a held strain, and d for a free crystal.", "The remaining notes are on the crystal's structure and ground state.", "The gap in r²SCAN is typically 20 to 30% too narrow, by our tests."], "structure": {"cell": {"a": 4.351, "c": 6.66}, "sites": [["B", "2a", 0, 0, 0], ["P", "2c", 0, 0.5, 0.25], ["O", "8g", 0.1387, 0.2414, 0.1231]], "relaxed_in": "r²SCAN", "starting_structure": "a measured one from the Crystallography Open Database"}, "values": {"largest_longitudinal_e_C_per_m2": 0.26, "largest_longitudinal_d_pC_per_N": 1.8, "largest_shear_d_pC_per_N": 5.5, "size_of_hydrostatic_d_pC_per_N": 0.0, "largest_longitudinal_g_mV_m_per_N": 40.9, "largest_thickness_coupling_k2_percent": 0.9, "largest_shear_thickness_coupling_k2_percent": 1.8, "largest_clamped_film_e31f_C_per_m2": 0.39, "largest_harvesting_figure_GPa": 3.4, "e_C_per_m2": {"e14": 0.03, "e15": 0.16, "e31": 0.25, "e36": 0.3}, "d_pC_per_N": {"d14": 0.4, "d15": 2.3, "d31": 1.3, "d36": 4.8}, "elastic_constants_GPa": {"C11": 159, "C12": -38.8, "C13": 50.9, "C33": 178, "C44": 70.7, "C66": 60.9, "C16": 0.1}}, "ground_state": {"method": "r²SCAN", "program": "dft", "energy_above_hull_meV_per_atom": 0, "magnetic_order": "none"}, "notes_on_the_results": {"notes": ["The longitudinal e is largest in size along (x, y, z) = (−0.22, 0.79, 0.58), at −0.26 C/m². Of that, +0.24 comes from the electrons with the atoms held, and −0.50 from the atoms' shifts, to which the vibration at 1074 cm⁻¹ (68% O and 32% P, by kinetic energy) gives −0.45.", "A plate's most nearly longitudinal thickness vibration has a coupling k² of up to 0.9%, with the plate's normal along (x, y, z) = (−0.26, 0.80, 0.54). Along it, the static permittivity with the cell held is 4.7, and the stiffness against stretching is 168 GPa. A shear thickness vibration's k² is up to 1.8%, with the normal along (x, y, z) = (0.24, 0.62, 0.75). Its motion is along (x, y, z) = (0.83, −0.52, 0.21), with an e of 0.25 C/m² in size and a stiffness at zero field of 75.9 GPa. The static permittivity along that normal is 4.9.", "In a film that its substrate holds in the plane, the transverse coefficient e₃₁,f, which is the charge on its faces for a stretch in the plane, is up to 0.39 C/m² in size, with the film's normal along c. With that normal, e₃₁,f is −0.39 C/m² for a stretch along (x, y, z) = (−0.42, 0.91, 0.00), against +0.39 for one across that. Of the −0.39, +0.37 comes from the electrons with the atoms held, and −0.76 from the atoms' shifts, to which the vibration at 1052 cm⁻¹ (68% O and 32% P, by kinetic energy) gives −0.84. The harvesting figure e₃₁,f²/ε is up to 3.4 GPa, with the normal along c, where the film's relative permittivity is 5.1.", "In size, the largest longitudinal d is 1.8 pC/N, along (x, y, z) = (−0.27, 0.77, 0.58). The largest voltage coefficient g of a plate with electrodes on its faces, which is d over the free crystal's permittivity, both along its normal, is 40.9 mV m/N, along (x, y, z) = (−0.27, 0.78, 0.56). The largest shear coefficient of any cut is 5.5 pC/N in size, with the field along c, and the shear in the plane normal to the field. The crystal isn't polar, so an equal pressure on all sides gives no polarisation."]}, "run_times": {"this_property": ["r²SCAN DFPT Γ-point phonons, permittivity and Born charges with their ground state (6 atoms, 144 k-points, further k-points of its own for the field's response): 12 s on 4 vCPUs (AMD EPYC).", "r²SCAN single point with Berry-phase polarisation, 5 runs (6 atoms, 6×6×6 k-mesh): 7 to 15 s each on 4 vCPUs (AMD EPYC), summing to 57 s.", "Together these used 4.6 vCPU-minutes."]}}